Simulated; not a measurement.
{"formula": "NaCa3RuO6", "space_group": "R-3c", "property": "band gap", "method": {"name": "HSE06, without phonons or spin–orbit coupling", "program": "dft", "known_error": "In our one test on a magnet of a 4d or 5d metal HSE06's gap was about 2 eV wider than the measured one, and in 44 magnetic insulators of 3d metals it missed by 0.7 eV on average."}, "notes": ["Excitations within a partly filled d shell can absorb light far below this gap.", "Coordinates of k are in the reciprocal axes of the conventional cell.", "The remaining notes are on the crystal's structure and ground state.", "r²SCAN can choose the wrong magnetic order, or give one to a crystal that really has none."], "caution": "The crystal's structure or ground state is in some doubt; see the notes after the results.", "structure": {"cell": {"a": 9.209, "c": 11.133}, "sites": [["Na", "6a", 0, 0, 0.25], ["Ca", "18e", 0.3557, 0, 0.25], ["Ru", "6b", 0, 0, 0], ["O", "36f", 0.0309, 0.1886, 0.3999]], "relaxed_in": "r²SCAN", "starting_structure": "a calculated one from the Materials Project"}, "values": {"band_gap_eV": 2.83, "gap_type": "indirect, but nearly direct", "valence_top_at": "zone-boundary point k = (0.5, 0, 0.5)", "conduction_bottom_at": "zone-boundary point k = (0, 1, 0.5)", "least_direct_gap_eV": 2.85, "least_direct_gap_at": "zone-boundary point k = (0, 1, 0.5)"}, "ground_state": {"method": "r²SCAN", "program": "dft", "energy_above_hull_meV_per_atom": 0, "band_gap_eV": 1.52, "magnetic_order": "antiferromagnetic"}, "notes_on_the_results": {"notes": ["The remaining notes are on the crystal's structure and ground state.", "The ground state leaves out spin–orbit coupling, which is strong on Ru, and can change or remove the moments, and with them the order and any gap."]}, "run_times": {"this_property": ["HSE06 single point with band energies (22 atoms, 32 k-points, bands at 1 k-point, spin-polarised): 66 s on 16 vCPUs (Intel Xeon)."]}}